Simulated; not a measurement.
{"fragment": "CO", "formula": "CO", "face": "Rh(111)", "about": "Part of a network of reactions for the thermal atomic layer deposition of Rh on itself. The slab was cut from the crystal at rev-vdW-DF2's lattice (a = 3.811 Å), and is 6.6 Å thick, with its lowest 50% of atoms held. In rev-vdW-DF2's tests of this slab with Cl, CO and an adatom, a finer k-mesh than the energies' moved an energy of adsorption by up to 0.01 eV (0.6%), a wider cell (where the site was the same) by 0.04 eV (2.1%), and more held layers by 0.06 eV (3.0%), where the percentages are of those energies' mean size. The clean slab has no moment in rev-vdW-DF2, but r²SCAN+rVV10 has a magnetic state that is 3 meV an atom lower, which isn't used.", "method": "Plane-wave PAW DFT. rev-vdW-DF2 made the structures and vibrations, from starts that learned potentials proposed, and r²SCAN+rVV10, optB88-vdW and RPBE are single points on those structures. optB88-vdW is close kin to rev-vdW-DF2, so their agreement shows little, and RPBE has no dispersion, so it binds large fragments too weakly. A star marks what is adsorbed. Each fragment is alone in its cell on a clean face, where a film that grows is crowded and rough. Energies are electronic, with no zero-point energy unless they say so. The slab is Rh64, with its lowest 32 atoms held, in a cell of 1.01 nm² by 22.5 Å, with a dipole correction. Its k-mesh is 2×2 shifted for structures and 3×3 shifted for energies, which are extrapolated from a Gaussian smearing of 0.2 eV. Each energy had a search for lower electronic states. rev-vdW-DF2's also tested for a magnet, and the other methods have spin only where it found one. Free molecules and solids were relaxed in rev-vdW-DF2 too, in cells and meshes of their own, and each method has one cutoff for them and the slab. Atoms count as bonded within 1.22 times the sum of their covalent radii plus 0.1 Å, and hollows of different stacking aren't told apart. Wavenumbers are with the slab held still, so by the reduced mass the stretch of a bond to one of its atoms is too low, by up to about half where that atom is much the lighter.", "search": "The learned potential PET-MAD relaxed 40 starts, which were made by docking it at random sites. It then tried 16 changes to the lowest. Another learned potential relaxed 48 more starts. DFT relaxed 3 of the proposed structures.", "known_errors": ["Against 9 binding energies of H, O and small molecules on Ru, Rh and Ir, derived from measurements, the mean absolute error was 0.33 eV (29% of the mean size) in rev-vdW-DF2, 0.49 (43%) in r²SCAN+rVV10, 0.33 (29%) in optB88-vdW and 0.29 (25%) in RPBE. In rev-vdW-DF2, all of them were too strong. RPBE's error is mostly that of NH₃ and two alkanes, which it binds too weakly or not at all. In rev-vdW-DF2, 7 differences between them of over 0.2 eV (0.61 on average) were 25% off, and 100% had the right sign. So rev-vdW-DF2 missed our pass mark (0.2 eV and 25%, with differences under 50% off and 85% right in sign). Trends between faces are barely tested. No measured case had a halogen, a precursor or a large ligand, or was on Mo or a compound.", "A random 75 early fragments were searched again, about three times as hard and from another seed. In rev-vdW-DF2 that found a state over 0.1 eV lower (3% of a mean formation energy) in 6 of them, by at most 0.8 eV. The larger ones among them had had about 50 to 65 starts on PET-MAD, where later ones have 112."], "adsorption_energy_eV": {"reaction": "CO(g) → CO*", "rev-vdW-DF2": -2.1, "r²SCAN+rVV10": -2.3, "optB88-vdW": -2.0, "RPBE": -1.58, "range": "0.72 eV, 36% of their mean size (0.30 eV without RPBE)", "signs": "agree"}, "formation_energy_eV": {"reaction": "CH4(g) + H2O(g) → CO* + 3 H2(g)", "rev-vdW-DF2": 0.65, "r²SCAN+rVV10": 0.77, "optB88-vdW": 0.63, "RPBE": 1.13, "range": "0.50 eV, 63% of their mean size (0.14 eV without RPBE)", "signs": "agree"}, "desorption": {"about": "Whole, by detailed balance with an ideal gas, assuming that every collision sticks with no barrier, on 15 sites a nm². It may react sooner. The adsorbate's atoms vibrate harmonically on a rigid slab, with imaginary modes and those under 50 cm⁻¹ raised to that, which understates the entropy of what is loosely bound.", "°C": [200, 300, 400], "rev-vdW-DF2_zero_point_change_on_adsorbing_eV": 0.05, "free_energy_of_adsorption_at_10_Pa_eV": {"rev-vdW-DF2": [-0.92, -0.69, -0.45], "r²SCAN+rVV10": [-1.12, -0.89, -0.65], "optB88-vdW": [-0.83, -0.59, -0.35], "RPBE": [-0.41, -0.17, 0.07]}, "log10_rate_constant_per_s": {"rev-vdW-DF2": [-5.7, -1.9, 0.7], "r²SCAN+rVV10": [-7.8, -3.7, -0.8], "optB88-vdW": [-4.6, -1.0, 1.5], "RPBE": [-0.2, 2.6, 4.6], "range": [7.6, 6.3, 5.4], "range_without_RPBE": [3.2, 2.7, 2.3]}}, "in_rev-vdW-DF2": {"bonded": "C to 3 Rh", "bonds_to_the_slab_Å": {"C1–Rh(s)": [2.07, 2.08, 2.08]}, "own_bonds_Å": {"C1–O2": 1.19}, "bader_charge_e": -0.33, "bader_charges_e": {"C1": 0.71, "O2": -1.04}, "work_function_eV": {"clean": 5.43, "with_it": 5.77}, "d_band_centre_of_the_bonded_atoms_when_clean_eV": -1.77, "largest_move_of_a_slab_atom_Å": 0.08, "wavenumbers_cm-1": "149 153 294 297 334 1731", "poses_and_their_eV_above_it_on_the_structures_mesh": [["C to 3 Rh", 0.0], ["C to 3 Rh", 0.07], ["C to 1 Rh", 0.16]], "structure_Å": "C1 0.00 0.00 1.41; O2 -0.01 0.00 2.60; Rh(s) -1.39 -0.79 0.07; Rh(s) 1.37 -0.79 0.07; Rh(s) -0.01 1.59 0.07"}, "run_times": ["a search for a fragment's poses with the learned potential PET-MAD (66 atoms): 106 s on 16 vCPUs (AMD EPYC).", "relaxations with a learned potential, and not DFT (66 atoms): 8 s on one shared H100.", "rev-vdW-DF2 relaxation of a slab, 4 runs (64 to 66 atoms): 27 to 56 s each on 16 vCPUs (AMD EPYC).", "rev-vdW-DF2 single point on a slab, with a search for lower electronic states, 3 runs (64 to 66 atoms): 21 to 254 s each on 16 vCPUs (AMD EPYC).", "r²SCAN+rVV10 single point on a slab, with a search for lower electronic states, 2 runs (64 to 66 atoms): 103 to 110 s each on 16 vCPUs (AMD EPYC).", "optB88-vdW single point on a slab, with a search for lower electronic states, 2 runs (64 to 66 atoms): 43 to 44 s each on 16 vCPUs (AMD EPYC).", "RPBE single point on a slab, with a search for lower electronic states, 2 runs (64 to 66 atoms): 25 to 26 s each on 16 vCPUs (AMD EPYC).", "rev-vdW-DF2 force constants of an adsorbate by finite differences in the DFT code (66 atoms): 138 s on 16 vCPUs (AMD EPYC)."]}